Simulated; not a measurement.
{"material": "amorphous Si₇₁Sr₂₉ oxynitride with 52% N", "family": "silicate glasses and oxynitrides", "design": {"base": "Si", "second": "Sr", "second_percent": 29, "third": null, "third_percent": 0, "fourth": null, "fourth_percent": 0, "nitrogen": 52}, "nominal_atomic_percent": {"N": 29.94, "O": 27.64, "Si": 30.12, "Sr": 12.3}, "method": "One cell of this glass, which learned potentials quenched from the melt and DFT then relaxed. One cell's values scatter about the glass's. Springs kept the hot anions from pairing. So fast a quench leaves more disorder than a real glass has, and the composition may really crystallise or unmix. VASP then calculated the cells in r²SCAN+rVV10 at one k-point, without spin. A cell counts as relaxed if no force is over 0.15 eV/Å. A learned potential proposes how the ions follow a strain or a field, and directions in which it slides are pinned. That can leave one cell's modulus a fifth too high. The moduli are Voigt's averages, an upper bound. Neighbours are counted within 1.32 times the cation's usual distance to its three nearest anions, and their means are over the cations. The mean bond length averages each kind of bond's median. The formation energy is from the elements' crystals and molecules, whose runs had their own cutoff and k-meshes, with no correction. The electrons' responses are plain r²SCAN's. The spectrum is of independent electrons on a finer mesh, with the empty bands raised by HSE06's shift. Tauc's line is fitted where α is 30,000 to 200,000 per cm, and no gap is given where it ends well below the cells' lowest transitions. The index is at 633 nm, from ε∞ in a finite field, with that spectrum's dispersion.", "check_against_measurements": {"summary": "Against measurements on dense films and bulk glasses of oxides and oxynitrides, this method's mean error, and its root-mean-square error in a change, were: density 1% low and 5% (45 cases); Young's modulus 18% low and 21% (29 cases); index 1% high and 3% (34 cases); dielectric constant κ 3% low and 37% (76 cases); Tauc gap 13% low and 23% (31 cases, and 1 with no value). Over amorphous materials of all sorts, they were 1% high and 2% for 50 bond lengths, and 1% high and 13% for 53 coordination numbers. No formation energy or thermal conductivity was compared.", "properties": {"density": {"bar": "met", "least_change_taken_as_resolved": "12%"}, "Young's modulus": {"bar": "missed, with an error in a change of 21% (23% among films), against a bar of 11% and 64% for predicting no change", "least_change_taken_as_resolved": "26%"}, "refractive index": {"bar": "missed, with an error in a change of 4.1% among films, against a bar of 3.5% and 19% for predicting no change", "least_change_taken_as_resolved": "7%"}, "dielectric constant κ": {"bar": "missed, with an error in a change of 37% (45% among films), against a bar of 15% and 90% for predicting no change", "least_change_taken_as_resolved": "45%"}, "Tauc gap": {"bar": "missed, with an error in a change of 23%, against a bar of 9% and 39% for predicting no change", "least_change_taken_as_resolved": "26%"}, "mean bond length": {"bar": "missed, with an error in a change of 2.7% among films, against a bar of 2% and 22% for predicting no change", "least_change_taken_as_resolved": "4%"}, "mean coordination number": {"bar": "missed, with an error in a change of 13% (15% among films), against a bar of 10% and 69% for predicting no change", "least_change_taken_as_resolved": "17%"}}}, "atoms_in_the_cell": {"N": 30, "O": 29, "Si": 31, "Sr": 12}, "density_g_per_cm3": 3.332, "youngs_modulus_gpa": 96.215, "mean_coordination": 4.698, "mean_bond_length_angstrom": 2.084, "formation_energy_ev_per_atom": -2.091, "static_dielectric_constant": 10.282, "refractive_index": 1.813, "tauc_gap_ev": 4.247, "bulk_modulus_gpa": 77.389, "shear_modulus_gpa": 37.212, "electronic_dielectric_constant": 3.2, "hse06_gap_between_levels_at_gamma_ev": 3.678, "failures": [], "structure_from_the_learned_potential": {"cubic_cell_side_angstrom": 11.196, "positions_angstrom": {"N": [[11.07, 8.851, 6.455], [3.839, 0.524, 4.435], [2.031, 10.684, 6.341], [1.025, 2.908, 10.813], [4.891, 9.355, 3.406], [6.089, 5.057, 3.55], [3.953, 6.883, 4.287], [2.231, 1.638, 1.687], [8.54, 3.12, 9.906], [3.068, 3.325, 4.117], [5.805, 7.078, 1.927], [6.787, 2.311, 7.8], [4.415, 9.248, 6.065], [4.824, 0.238, 7.161], [4.024, 2.593, 8.558], [7.726, 3.242, 5.069], [8.875, 8.131, 8.596], [0.432, 0.069, 3.211], [10.8, 6.56, 1.994], [0.965, 4.027, 2.28], [1.501, 5.722, 3.981], [9.781, 4.771, 3.747], [2.011, 7.352, 6.355], [6.125, 9.075, 8.304], [6.903, 7.326, 10.432], [3.563, 5.24, 2.009], [9.429, 3.289, 7.193], [10.609, 5.9, 6.562], [10.926, 4.292, 8.903], [4.021, 6.975, 10.915]], "O": [[2.738, 10.236, 2.266], [10.416, 1.309, 8.874], [6.358, 1.64, 10.571], [1.658, 8.624, 4.276], [10.248, 6.982, 10.657], [8.906, 8.617, 4.922], [7.717, 10.096, 10.117], [4.005, 5.387, 8.357], [7.898, 3.24, 2.647], [7.003, 10.209, 5.774], [10.96, 9.48, 9.851], [7.238, 4.926, 7.102], [7.404, 9.173, 2.941], [1.416, 5.687, 11.039], [5.547, 2.376, 3.468], [9.929, 1.933, 4.018], [4.97, 0.31, 1.776], [6.392, 7.833, 4.946], [5.604, 9.129, 0.697], [3.588, 4.256, 10.701], [1.215, 8.207, 0.411], [2.468, 9.955, 9.836], [9.122, 11.127, 2.241], [4.771, 2.633, 5.959], [0.934, 3.484, 6.608], [0.46, 7.339, 8.596], [10.612, 1.973, 1.498], [6.006, 4.111, 9.755], [0.803, 10.78, 0.564]], "Si": [[5.545, 7.478, 0.201], [2.397, 4.466, 3.106], [0.286, 6.891, 0.538], [0.308, 7.255, 6.929], [7.442, 9.085, 4.609], [10.26, 0.905, 2.727], [0.769, 4.339, 10.18], [0.949, 2.632, 1.28], [5.118, 1.931, 7.432], [4.251, 2.205, 4.451], [10.354, 8.029, 9.344], [7.74, 3.427, 6.781], [6.945, 2.724, 9.537], [5.967, 8.786, 2.245], [3.294, 5.647, 0.333], [4.121, 10.804, 2.916], [9.797, 2.806, 8.834], [6.649, 3.536, 3.759], [3.662, 10.836, 5.956], [4.815, 8.3, 4.729], [0.026, 5.29, 3.05], [2.242, 7.098, 4.632], [9.036, 3.294, 3.918], [5.776, 9.948, 6.952], [4.87, 6.025, 2.962], [7.419, 8.656, 9.411], [1.182, 9.6, 10.721], [10.85, 4.35, 7.103], [4.414, 4.114, 9.231], [1.404, 9.172, 5.905], [1.578, 0.126, 1.962]], "Sr": [[10.512, 9.043, 3.141], [9.294, 10.311, 7.292], [8.111, 5.622, 1.724], [4.614, 2.498, 1.109], [8.177, 5.64, 9.12], [3.073, 4.61, 6.338], [8.378, 6.221, 5.462], [1.142, 1.661, 4.956], [8.922, 0.655, 11.118], [1.726, 1.16, 9.004], [5.237, 10.798, 10.275], [3.588, 7.802, 8.489]]}}, "structure_relaxed_by_dft": {"cubic_cell_side_angstrom": 11.183, "positions_angstrom": {"N": [[11.053, 8.852, 6.522], [3.848, 0.533, 4.422], [2.024, 10.698, 6.328], [1.033, 2.843, 10.815], [4.92, 9.367, 3.399], [6.074, 5.062, 3.542], [3.945, 6.897, 4.267], [2.214, 1.611, 1.744], [8.544, 3.126, 9.886], [3.1, 3.346, 4.103], [5.785, 7.085, 1.92], [6.782, 2.306, 7.798], [4.411, 9.246, 6.046], [4.823, 0.24, 7.148], [4.027, 2.569, 8.572], [7.71, 3.242, 5.064], [8.861, 8.098, 8.57], [0.396, 0.037, 3.217], [10.76, 6.531, 1.991], [0.962, 4.008, 2.29], [1.511, 5.731, 3.96], [9.785, 4.781, 3.791], [2.014, 7.37, 6.345], [6.112, 9.052, 8.291], [6.898, 7.325, 10.419], [3.563, 5.242, 1.994], [9.426, 3.279, 7.167], [10.629, 5.889, 6.554], [10.957, 4.237, 8.876], [4.003, 6.994, 10.897]], "O": [[2.729, 10.194, 2.286], [10.369, 1.272, 8.85], [6.373, 1.647, 10.579], [1.61, 8.632, 4.275], [10.212, 6.959, 10.648], [8.929, 8.617, 4.906], [7.738, 10.095, 10.062], [3.999, 5.377, 8.332], [7.909, 3.278, 2.64], [7.009, 10.195, 5.776], [10.94, 9.454, 9.842], [7.241, 4.923, 7.111], [7.424, 9.146, 2.927], [1.387, 5.65, 11.031], [5.566, 2.367, 3.457], [9.919, 1.938, 4.029], [4.942, 0.319, 1.743], [6.403, 7.831, 4.936], [5.611, 9.137, 0.678], [3.564, 4.267, 10.675], [1.203, 8.169, 0.406], [2.455, 9.929, 9.812], [9.06, 11.128, 2.26], [4.754, 2.631, 5.961], [0.949, 3.46, 6.57], [0.47, 7.297, 8.614], [10.581, 1.964, 1.511], [5.992, 4.107, 9.76], [0.796, 10.739, 0.581]], "Si": [[5.536, 7.48, 0.193], [2.404, 4.467, 3.092], [0.267, 6.855, 0.533], [0.326, 7.248, 6.946], [7.458, 9.085, 4.603], [10.222, 0.9, 2.744], [0.775, 4.278, 10.178], [0.94, 2.603, 1.294], [5.116, 1.927, 7.43], [4.268, 2.21, 4.442], [10.335, 8.001, 9.328], [7.736, 3.421, 6.777], [6.947, 2.73, 9.53], [5.977, 8.79, 2.227], [3.294, 5.657, 0.327], [4.117, 10.794, 2.904], [9.793, 2.793, 8.807], [6.649, 3.546, 3.747], [3.657, 10.831, 5.942], [4.823, 8.301, 4.713], [0.031, 5.278, 3.061], [2.232, 7.117, 4.622], [9.032, 3.306, 3.932], [5.767, 9.936, 6.944], [4.858, 6.028, 2.951], [7.413, 8.639, 9.389], [1.175, 9.568, 10.712], [10.854, 4.33, 7.082], [4.403, 4.105, 9.218], [1.375, 9.184, 5.91], [1.56, 0.09, 1.984]], "Sr": [[10.442, 9.019, 3.07], [9.283, 10.336, 7.376], [8.131, 5.693, 1.762], [4.609, 2.509, 1.099], [8.185, 5.631, 9.143], [3.055, 4.645, 6.302], [8.397, 6.245, 5.508], [1.179, 1.695, 4.877], [8.866, 0.688, 11.123], [1.673, 1.094, 8.895], [5.222, 10.811, 10.252], [3.601, 7.803, 8.467]]}}, "run_times": ["melt and quench on the learned potential PET-MAD-S 1.6 (with VASP's single points, to correct its pressure), 6 runs (99 to 102 atoms): 3,536 to 5,148 s each on 4 vCPUs (Intel Xeon).", "r²SCAN+rVV10 relaxation in VASP, 6 runs (99 to 102 atoms): 516 to 2,267 s each on 16 vCPUs (AMD EPYC, Intel Xeon).", "r²SCAN response to a field in VASP, 4 runs (99 to 102 atoms): 779 to 1,778 s each on 16 vCPUs (AMD EPYC, Intel Xeon).", "r²SCAN+rVV10 force constants in VASP, 4 runs (99 to 102 atoms): 531 to 849 s each on 16 vCPUs (AMD EPYC).", "r²SCAN+rVV10 elastic constants in VASP, 6 runs (99 to 102 atoms): 815 to 1,519 s each on 16 vCPUs (AMD EPYC).", "HSE06 levels in VASP, 4 runs (99 to 102 atoms): 170 to 294 s each on 16 vCPUs (AMD EPYC).", "r²SCAN optical spectrum in VASP, 4 runs (99 to 102 atoms): 474 to 1,140 s each on 16 vCPUs (AMD EPYC, Intel Xeon)."]}